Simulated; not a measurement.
{"material": "amorphous Ta₅₅Ti₃₂Si₁₃ oxide", "family": "optical oxide films and glasses", "design": {"base": "Ta", "second": "Ti", "second_percent": 32, "third": "Si", "third_percent": 13, "fourth": null, "fourth_percent": 0}, "nominal_atomic_percent": {"O": 69.47, "Si": 3.97, "Ta": 16.79, "Ti": 9.77}, "method": "The learned potential PET-MAD-S 1.6 cooled 6 melts of about 99 atoms (starting temperature 4000 to 4400 K) at 88 to 97 K/ps, with its pressure corrected to DFT's, to 45% of their starting temperature, and then to 300 K in a few ps. r²SCAN+rVV10 then relaxed each glass's atoms and volume at 0 K. Springs kept the hot anions from pairing. So fast a quench leaves more disorder than a real glass has, and the composition may really crystallise or unmix. VASP then calculated the cells in r²SCAN+rVV10 at one k-point, without spin. A cell counts as relaxed if no force is over 0.15 eV/Å. A learned potential proposes how the ions follow a strain or a field, and directions in which it slides are pinned. That can leave one cell's modulus a fifth too high. The moduli are Voigt's averages, an upper bound. Neighbours are counted within 1.32 times the cation's usual distance to its three nearest anions, and their means are over the cations. The mean bond length averages each kind of bond's median. The formation energy is from the elements' crystals and molecules, whose runs had their own cutoff and k-meshes, with no correction. The electrons' responses are plain r²SCAN's. The spectrum is of independent electrons on a finer mesh, with the empty bands raised by HSE06's shift. Tauc's line is fitted where α is 30,000 to 200,000 per cm, and no gap is given where it ends well below the cells' lowest transitions. The index is at 633 nm, from ε∞ in a finite field, with that spectrum's dispersion.", "check_against_measurements": {"summary": "Against measurements on dense films and bulk glasses of oxides and oxynitrides, this method's mean error, and its root-mean-square error in a change, were: density 1% low and 5% (45 cases); Young's modulus 18% low and 21% (29 cases); index 1% high and 3% (34 cases); dielectric constant κ 3% low and 37% (76 cases); Tauc gap 13% low and 23% (31 cases, and 1 with no value). Over amorphous materials of all sorts, they were 1% high and 2% for 50 bond lengths, and 1% high and 13% for 53 coordination numbers. No formation energy or thermal conductivity was compared.", "properties": {"density": {"bar": "met", "least_change_taken_as_resolved": "12%"}, "Young's modulus": {"bar": "missed, with an error in a change of 21% (23% among films), against a bar of 11% and 64% for predicting no change", "least_change_taken_as_resolved": "26%"}, "refractive index": {"bar": "missed, with an error in a change of 4.1% among films, against a bar of 3.5% and 19% for predicting no change", "least_change_taken_as_resolved": "7%"}, "dielectric constant κ": {"bar": "missed, with an error in a change of 37% (45% among films), against a bar of 15% and 90% for predicting no change", "least_change_taken_as_resolved": "57%"}, "Tauc gap": {"bar": "missed, with an error in a change of 23%, against a bar of 9% and 39% for predicting no change", "least_change_taken_as_resolved": "26%"}, "mean bond length": {"bar": "missed, with an error in a change of 2.7% among films, against a bar of 2% and 22% for predicting no change", "least_change_taken_as_resolved": "4%"}, "mean coordination number": {"bar": "missed, with an error in a change of 13% (15% among films), against a bar of 10% and 69% for predicting no change", "least_change_taken_as_resolved": "17%"}}}, "density_g_per_cm3": {"mean": 5.823, "standard_error": 0.098, "cells": 6}, "youngs_modulus_gpa": {"mean": 88.11, "standard_error": 5.101, "cells": 6}, "refractive_index": {"mean": 2.071, "standard_error": 0.024, "cells": 4}, "static_dielectric_constant": {"mean": 15.882, "standard_error": 1.106, "cells": 4}, "tauc_gap_ev": {"mean": 4.463, "standard_error": 0.051, "cells": 4}, "mean_coordination": {"mean": 5.28, "standard_error": 0.028, "cells": 6}, "mean_bond_length_angstrom": {"mean": 1.906, "standard_error": 0.002, "cells": 6}, "formation_energy_ev_per_atom": {"mean": -3.076, "standard_error": 0.003, "cells": 6}, "reuss_lower_bound_on_youngs_modulus_gpa": 76.943, "neighbours": {"O": {"Si": {"number": 0.234, "median_distance_angstrom": 1.628}, "Ta": {"number": 1.367, "median_distance_angstrom": 1.96}, "Ti": {"number": 0.72, "median_distance_angstrom": 1.893}}, "Si": {"O": {"number": 4.042, "median_distance_angstrom": 1.628}}, "Ta": {"O": {"number": 5.66, "median_distance_angstrom": 1.96}}, "Ti": {"O": {"number": 5.138, "median_distance_angstrom": 1.893}}}, "spectrum": {"note": "Near and below the gap it includes the defect states that so fast a quench leaves.", "photon_energy_ev": [3.5, 4.0, 4.5, 5.0, 5.5, 6.0, 6.5, 7.0, 7.5], "epsilon_2": [0.0, 0.0, 0.037, 0.943, 2.84, 4.301, 5.002, 4.959, 4.715]}, "notes_on_the_results": {"remarks": ["HSE06's highest filled and lowest empty levels at Γ, which may be a defect's, lie 4.44, 4.50, 4.26, 4.43 eV apart in the cells. It puts the six levels on each side of the gap 1.18 eV further apart, on average, than r²SCAN does.", "Tauc's line is fitted to the cells' mean r²SCAN spectrum of independent electrons, raised by that much, where α is 30,000 to 200,000 cm⁻¹. α first reaches 10,000 cm⁻¹ at 4.65 eV and 100,000 cm⁻¹ at 5.05 eV.", "The cells' own indices are 2.002, 2.089, 2.112, 2.080, and those cells' mean density is 5.764 g/cm³."]}, "run_times": ["melt and quench on the learned potential PET-MAD-S 1.6 (with VASP's single points, to correct its pressure), 6 runs (98 to 102 atoms): 10,841 to 14,034 s each on 4 vCPUs (AMD EPYC).", "r²SCAN+rVV10 relaxation in VASP, 6 runs (98 to 102 atoms): 568 to 2,191 s each on 16 vCPUs (AMD EPYC, Intel Xeon).", "r²SCAN response to a field in VASP, 4 runs (98 to 102 atoms): 1,949 to 3,143 s each on 16 vCPUs (AMD EPYC, Intel Xeon).", "r²SCAN response to a field in VASP (again, by damped steps, as the Born charges had missed their sum rule), 2 runs (98 atoms): 3,740 to 4,794 s each on 16 vCPUs (AMD EPYC).", "r²SCAN+rVV10 force constants in VASP, 4 runs (98 to 102 atoms): 673 to 969 s each on 16 vCPUs (AMD EPYC).", "r²SCAN+rVV10 elastic constants in VASP, 6 runs (98 to 102 atoms): 1,236 to 2,190 s each on 16 vCPUs (AMD EPYC, Intel Xeon).", "HSE06 levels in VASP, 4 runs (98 to 102 atoms): 203 to 338 s each on 16 vCPUs (AMD EPYC, Intel Xeon).", "r²SCAN optical spectrum in VASP, 4 runs (98 to 102 atoms): 910 to 1,538 s each on 16 vCPUs (AMD EPYC)."]}